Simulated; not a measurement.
{"formula": "Sr2Pd3ZnSb4", "space_group": "P-4m2", "property": "electric field gradients and quadrupole couplings", "method": {"name": "r²SCAN", "program": "our DFT code", "known_error": "In our tests on 74 crystals, 83 quadrupole couplings of various elements lay typically 10% from the measured ones, and within 25% four times in five, though small ones can be far off."}, "notes": ["The gradients are for atoms at rest. Vzz is the tensor's principal value of largest size. A coupling is the size of eQVzz/h, for the isotope's tabulated quadrupole moment Q (Stone, IAEA, INDC(NDS)-0833, 2021). A site's number counts its element's sites in the structure's order.", "Spin–orbit coupling is left out, which can move the gradients at and beside Sb. In our tests it moved some heavy elements' by next to nothing, and Bi's in Bi₂Se₃ by over half."], "caution": "Some of these results are doubtful; see the notes after them.", "values": {"sites": {"Sr": {"Vzz_1e21_V_per_m2": 2.1, "asymmetry": 0.6, "isotope": "87Sr", "quadrupole_coupling_size_MHz": 15.5, "highest_NQR_line_MHz": 2.5}, "Pd1": {"Vzz_1e21_V_per_m2": -1.39, "asymmetry": 0.0, "isotope": "105Pd", "quadrupole_coupling_size_MHz": 22.2, "highest_NQR_line_MHz": 6.66}, "Pd2": {"Vzz_1e21_V_per_m2": -3.63, "asymmetry": 0.01, "isotope": "105Pd", "quadrupole_coupling_size_MHz": 57.9, "highest_NQR_line_MHz": 17.4}, "Zn": {"Vzz_1e21_V_per_m2": -1.19, "asymmetry": 0.0, "isotope": "67Zn", "quadrupole_coupling_size_MHz": 3.5, "highest_NQR_line_MHz": 1.05}, "Sb1": {"Vzz_1e21_V_per_m2": -22.3, "asymmetry": 0.0, "Vzz_axis": "along c", "isotope": "121Sb", "quadrupole_coupling_size_MHz": 293, "highest_NQR_line_MHz": 87.8}, "Sb2": {"Vzz_1e21_V_per_m2": -22.3, "asymmetry": 0.0, "Vzz_axis": "along c", "isotope": "121Sb", "quadrupole_coupling_size_MHz": 293, "highest_NQR_line_MHz": 87.9}, "Sb3": {"Vzz_1e21_V_per_m2": 5.63, "asymmetry": 0.1, "Vzz_axis": "at right angles to c", "isotope": "121Sb", "quadrupole_coupling_size_MHz": 73.9, "highest_NQR_line_MHz": 22.1}}}, "structure": {"cell": {"a": 4.612, "c": 11.13}, "sites": [["Sr", "2g", 0, 0.5, 0.2479], ["Pd", "1a", 0, 0, 0], ["Pd", "2g", 0, 0.5, 0.6279], ["Zn", "1b", 0.5, 0.5, 0], ["Sb", "1c", 0.5, 0.5, 0.5], ["Sb", "1d", 0, 0, 0.5], ["Sb", "2g", 0, 0.5, 0.866]], "relaxed_in": "r²SCAN", "starting_structure": "a calculated one from the Alexandria database"}, "ground_state": {"method": "r²SCAN", "program": "our DFT code", "energy_above_hull_meV_per_atom": 22, "magnetic_order": "none"}, "notes_on_the_results": {"notes": ["By Löwdin's projections, Sb1's p orbital along the axis of Vzz holds 1.30 electrons, and the two across it 1.04 each on average; Sb2's p orbital along the axis of Vzz holds 1.29 electrons, and the two across it 1.03 each on average; Sb3's p orbital along the axis of Vzz holds 1.32 electrons, and the two across it 1.29 each on average. These counts move charge from anions to cations, so they compare only between sites with like neighbours, and to about 0.03 electron. In our tests such counts followed large changes of a gradient, but not always those of about 10%.", "The gradient at Pd1 and Pd2 is what is left of large parts that cancel. In our repeats of gradients over 0.3 × 10²¹ V/m² that passed our other checks, our DFT code's and VASP's sizes differed by over a quarter at 3 of 36 sites of Pd and 12 of 55 of Pt.", "At Sr, Pd1, Pd2 and Zn, a coarser mesh of k-points may change the gradient by up to a quarter, or by 0.04 × 10²¹ V/m² where it is small."]}, "run_times": {"this_property": ["Our DFT code, r²SCAN single point with electric field gradients (10 atoms, 1,620 k-points): 30 s on 16 vCPUs (AMD EPYC).", "Our DFT code, r²SCAN single point with electric field gradients (10 atoms, 784 k-points): 49 s on 4 vCPUs (AMD EPYC).", "Our DFT code, r²SCAN single point (10 atoms, 384 k-points): 44 s on 4 vCPUs (AMD EPYC).", "Together these used 14 vCPU-minutes."]}}